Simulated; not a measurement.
{"formula": "ErIr3B2", "space_group": "P6/mmm", "property": "Seebeck coefficient against doping and temperature", "of": {"carriers": "electrons"}, "method": {"name": "Boltzmann equation at a constant relaxation time, on HSE06's bands without spin–orbit coupling", "program": "Our DFT code and BoltzTraP2 26.3.1", "known_error": "In our tests on five undoped semimetals at 300 K, it had the wrong sign in two, and missed the measured coefficients by 8 to 79 μV/K, while it gave another, Fe₂VAl, a false gap of about 1 eV. In later tests with our DFT code on ScAs and WSi₂, whose bands overlap by over 1 eV, it had the right signs, and missed their small coefficients by up to 7 μV/K. Our only test on a doped crystal whose bands overlap by over 0.1 eV in r²SCAN was Cu₃SbSe₄, which is really a semiconductor, and there it missed measured coefficients by up to 370 μV/K. Those tests were with spin–orbit coupling. Our tests had bands that were fitted to HSE06's levels at fewer k-points."}, "notes": ["Each mass is that of one parabolic band with as many electrons and the same conductivity or Seebeck coefficient. Those are of the electrons alone, and count the undoped crystal's own among them.", "The values without an axis are for grains of all orientations side by side.", "While one sign of carrier conducts, the coefficient depends on how the relaxation time changes with energy, and not on its length. The second set of values has scattering in proportion to the density of states, which in doped crystals missed measurements by more, nearly always falling short, and sometimes had the wrong sign. Among undoped semimetals it had the measured sign in CoSi, NbP, NbAs, TaAs and ScAs, but on r²SCAN's bands not in Fe₂VAl.", "Doping only moves the Fermi level in the static crystal's bands, which is crude at 10²¹ per cm³. Phonon drag and polarons are left out, and whether the crystal can be so doped or so heated isn't calculated.", "The remaining notes are on the crystal's structure and ground state.", "Er is calculated as trivalent, with its 4f electrons held in the core, so their moment and levels are left out. Its PAW file is pslibrary's, regenerated with an added f projector that was set by agreement with VASP.", "The ground state's values with spin–orbit coupling are our DFT code's without it, plus the changes that VASP finds in r²SCAN, since our DFT code can't add it with our PAW files that hold 4f electrons in the core."], "caution": "Some of these results are doubtful; see the notes after them.", "structure": {"cell": {"a": 5.422, "c": 3.119}, "sites": [["Er", "1a", 0, 0, 0], ["Ir", "3g", 0.5, 0, 0.5], ["B", "2c", "1/3", "2/3", 0]], "relaxed_in": "r²SCAN", "starting_structure": "a measured one from the Crystallography Open Database"}, "values": {"net_doping_per_cm3": [1e+18, 1e+19, 1e+20, 1e+21], "seebeck_coefficient_microvolt_per_K": {"300 K": [-4, -4, -4, -4], "600 K": [-9, -9, -9, -9], "900 K": [-14, -14, -14, -14]}, "seebeck_coefficient_with_scattering_by_density_of_states_microvolt_per_K": {"300 K": [-7, -7, -7, -4], "600 K": [-11, -11, -11, -7], "900 K": [-14, -14, -13, -11]}, "seebeck_coefficient_by_axis_microvolt_per_K": {"a": {"300 K": [-2, -2, -1, -1], "600 K": [-5, -5, -5, -2], "900 K": [-9, -9, -9, -6]}, "c": {"300 K": [-7, -7, -7, -7], "600 K": [-12, -12, -12, -14], "900 K": [-17, -17, -17, -21]}}, "conductivity_over_relaxation_time_1e18_per_ohm_m_s": {"300 K": [360, 360, 360, 370], "600 K": [360, 360, 360, 370], "900 K": [360, 360, 360, 370]}, "conductivity_over_relaxation_time_by_axis_1e18_per_ohm_m_s": {"a": {"300 K": [250, 250, 250, 250], "600 K": [250, 250, 250, 250], "900 K": [240, 240, 240, 250]}, "c": {"300 K": [570, 570, 570, 600], "600 K": [570, 570, 580, 610], "900 K": [590, 590, 590, 620]}}, "undoped_seebeck_coefficient_microvolt_per_K": {"300 K": -4, "600 K": -9, "900 K": -14}, "undoped_seebeck_coefficient_with_scattering_by_density_of_states_microvolt_per_K": {"300 K": -7, "600 K": -11, "900 K": -14}, "undoped_seebeck_coefficient_by_axis_microvolt_per_K": {"a": {"300 K": -2, "600 K": -5, "900 K": -9}, "c": {"300 K": -7, "600 K": -12, "900 K": -17}}, "undoped_conductivity_over_relaxation_time_1e18_per_ohm_m_s": {"300 K": 360, "600 K": 360, "900 K": 360}, "undoped_conductivity_over_relaxation_time_by_axis_1e18_per_ohm_m_s": {"a": {"300 K": 250, "600 K": 250, "900 K": 240}, "c": {"300 K": 570, "600 K": 570, "900 K": 590}}, "undoped_carriers_of_each_sign_per_cm3": {"300 K": 2.1e+21, "600 K": 2.1e+21, "900 K": 2.3e+21}, "fermi_level_above_the_conduction_band_bottom_eV": {"300 K": [0.87, 0.88, 0.88, 0.94], "600 K": [0.88, 0.88, 0.88, 0.94], "900 K": [0.88, 0.88, 0.88, 0.94]}, "conductivity_mass_in_electron_masses": {"300 K": [0.36, 0.37, 0.37, 0.38], "600 K": [0.37, 0.37, 0.37, 0.39], "900 K": [0.39, 0.39, 0.39, 0.4]}, "seebeck_mass_in_electron_masses": {"300 K": [1.3, 1.3, 1.3, 1.3], "600 K": [1.3, 1.3, 1.3, 1.3], "900 K": [1.3, 1.3, 1.3, 1.4]}, "highest_power_factor_over_relaxation_time_1e10_W_per_m_K2_s": {"300 K": 0.65, "600 K": 2.9, "900 K": 7.4}, "doping_at_that_power_factor_per_cm3": {"300 K": 1e+21, "600 K": 1e+21, "900 K": 1e+21}, "seebeck_coefficient_at_that_power_factor_microvolt_per_K": {"300 K": -4, "600 K": -9, "900 K": -14}, "overlap_of_these_bands_eV": 1.57}, "ground_state": {"method": "r²SCAN", "program": "our DFT code", "energy_above_hull_meV_per_atom": 5, "magnetic_order_without_4f_moments": "none"}, "notes_on_the_results": {"notes": ["HSE06's levels were calculated at every k-point. A rough fit to them, from r²SCAN's bands, served only to choose the first of those k-points.", "The bands have an overlap of 1.57 eV, against an overlap of 1.51 eV in r²SCAN. A narrow gap or an overlap can change much with the method, and these results with it. The 4f electrons of Er are held in the core. That leaves out their moments, which would scatter the carriers, and their levels, which may lie in the gap and trap them.", "Within 0.3 eV of their bottom, the conduction bands have minima at A (one valley). Valleys with a barrier of under 15 meV between them count as one. Where two bands cross, the interpolation can make the crossing look like a valley.", "These bands leave out spin–orbit coupling, which our DFT code can't give with the PAW files that we made to hold 4f in the core. It would change the coefficient wherever it splits or moves a band's edge.", "The sums count the calculated bands' states within 1.2 eV of the band edges, with BoltzTraP2's limit on the Fermi function's argument (fd._FD_XMAX) set to 60. For the second set, our script finds the mean squared velocity at each energy in bins of 0.005 meV, on up to eight randomly shifted k-meshes.", "BoltzTraP2 interpolated the bands from 635 k-points that symmetry leaves distinct, and misses further points in and around the overlap by about 11 meV. As a check, the sums were repeated with those further points in the interpolation, and on a coarser mesh of the interpolated bands, each time with other random shifts. That changes the given tables of Seebeck coefficients and conductivities by 1% or less, with a coefficient's size taken as at least 86 μV/K and at most 500.", "If the real crystal has a gap, even HSE06 may leave it too narrow or closed, since the structure was relaxed without one, which can move the bonds that set it.", "The undoped crystal's own electrons and holes change the coefficient by 10 μV/K or more up to 10²¹ per cm³ at 300 K, up to 10²¹ at 600 K and up to 10²¹ at 900 K, and the second set's often at heavier doping and lower temperature too. Those values hang on the overlap, and on giving electrons and holes the same relaxation time.", "The undoped values hang on the overlap, and the coefficient above all on the assumption that electrons and holes have the same relaxation time.", "The highest power factor is sought among the dopings of 10¹⁷ to 10²¹ per cm³ that give the coefficient the carriers' own sign, and leave the Fermi level within 0.5 eV of the overlap. At 300, 600 and 900 K it is still rising at one of those limits. At 300, 600 and 900 K its coefficient is under 100 μV/K in size, so the carriers' own conduction of heat would leave a poor thermoelectric.", "The remaining notes are on the crystal's structure and ground state.", "The crystal's relaxation began in space group C2/m with 6 atoms in the primitive cell, and ended within 0.03 Å of the higher symmetry of space group P6/mmm."]}, "run_times": {"this_property": ["Our DFT code, r²SCAN single point with band energies, 8 runs (6 atoms, 704 k-points): from 10 s (bands at 33 k-points) to 21 s (bands at 275 k-points) on 4 vCPUs (AMD EPYC), summing to 1.8 min.", "Gaussian-process model of a hybrid's correction to the bands, 5 runs: 1 to 2 s each on 4 vCPUs (Intel Xeon), summing to 6 s.", "Our DFT code, HSE06 single point with band energies, 9 runs (6 atoms, 96 k-points, light settings): from 69 s (bands at 9 k-points) to 45 min (bands at 332 k-points) on 16 vCPUs, summing to 94 min.", "BoltzTraP2, band interpolation and Boltzmann transport, 3 runs (6 atoms, 9 bands): from 72 s to 1.7 min (both of those: 635 irreducible k-points) on 4 vCPUs (AMD EPYC), summing to 4.2 min.", "BoltzTraP2, band interpolation and search for valleys (6 atoms, 9 bands, 635 irreducible k-points): 41 s on 4 vCPUs (AMD EPYC).", "Together these used 26 vCPU-hours."]}}